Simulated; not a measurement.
{"formula": "Pd4B", "space_group": "I4_1/amd", "property": "optical response and colour of a metal", "method": {"name": "r²SCAN", "program": "dft", "known_error": "In our tests on 21 metals, its reflectance near 633 nm missed the measured one by 4 percentage points in the median, but by 19 to 28 in copper, TiN and AuAl₂, and in an earlier test by 38 in VN."}, "notes": ["The spectrum is that of independent particles, without local fields or spin–orbit coupling. The free electrons' damping isn't calculated, but taken as 0.1 eV. The transitions between bands are smeared by 0.1 eV, and their lifetimes, which would smooth peaks and dips, are left out.", "A reflectance is a flat surface's at normal incidence, and the colour is that of its mirror reflection in daylight. They and ε are means over polarisations. The film is free-standing and has that mean ε, and the sunlight is AM1.5G. The sphere is far smaller than the wavelength, and a value for a range is a mean over photon energy.", "The lowest plasmon is taken as the first energy at which ε₁ rises through zero with an ε₂ under 2, or under 5 if that zero is sharp."], "values": {"unscreened_plasma_energy_of_free_electrons_eV": 5.11, "least_unscreened_plasma_energy_over_polarisations_eV": 5.04, "polarisation_of_plasmon_and_onset": "none, as they are those of the mean ε", "lowest_plasmon_eV": null, "interband_onset_eV": null, "reflectance_percent": {"450 nm": 53, "550 nm": 60, "633 nm": 63, "650 nm": 63}, "permittivity_at_633_nm": {"ε1": -8.3, "ε2": 20}, "interband_ε2": {"0.5 eV": 45, "0.75 eV": 36, "1 eV": 34, "1.25 eV": 30, "1.5 eV": 24, "2 eV": 18, "3 eV": 9.4, "5 eV": 6.2}, "plasmonic_quality_−ε1/ε2_at_633_nm": 0.42, "colour_CIELAB": {"L*": 82, "a*": 0, "b*": 6, "C*": 6}, "sunlight_absorbed_by_an_opaque_piece_percent": 36, "daylight_through_a_10_nm_film_percent": 26, "width_of_hyperbolic_range_eV": 0.0, "absorption_of_a_small_sphere_in_water_um2_per_um3": {"400 to 700 nm": 20, "700 to 1350 nm": 4.9}, "mean_interband_ε2_from_800_to_2500_nm": 33}, "structure": {"origin_choice": 2, "cell": {"a": 6.91, "c": 5.744}, "sites": [["Pd", "16h", 0, 0.0273, 0.2353], ["B", "4a", 0, 0.75, 0.125]], "relaxed_in": "r²SCAN", "starting_structure": "a calculated one from the Alexandria database"}, "ground_state": {"method": "r²SCAN", "program": "dft", "energy_above_hull_meV_per_atom": 78, "magnetic_order": "none"}, "notes_on_the_results": {"notes": ["The free electrons' plasma energy is 5.11 eV (5.1 across c and 5.0 along c). The mean ε₁ first rises through zero at 6.40 eV, but with an ε₂ of 4.1 that is too damped to count as a plasmon. With such a loss a zero counts only if its width is under a fifth of its energy, and this one's width is 5.61 eV. The mean ε has no plasmon up to 24 eV.", "The mean ε₂ of the transitions between bands is already over 1 at 0.3 eV, the lowest energy that is looked at, so no onset is given.", "The absorption of a small sphere of it in water has no strong, clear peak between 0.5 and 5 eV, but rises to 71 μm² per μm³ by 5 eV. The sphere's plasmon needs ε₁ near −3.5 and a small ε₂.", "From 5.26 eV to 7.75 eV, ε₁ is negative for one polarisation and positive for another. But to count as hyperbolic it has to be larger in size than ε₂ in both, and no such range is 0.05 eV wide. Within that stretch it comes nearest at 5.77 eV, where ε is −1.4 + 4.8i across c and 1.1 + 4.0i along c.", "The remaining notes are on the crystal's structure and ground state.", "The crystal lies 78 meV per atom above another structure of this formula, one from Alexandria in space group C2/c."]}, "run_times": {"this_property": ["r²SCAN single point with independent-particle optics (10 atoms, 8×8×8 k-mesh, 160 bands, k·p interpolation between the k-points): 2.4 min on 4 vCPUs (AMD EPYC)."]}}